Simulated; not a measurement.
{"formula": "WCoNi2", "space_group": "I-4m2", "property": "altermagnetism and spin splitting", "method": {"name": "r²SCAN", "program": "dft", "known_error": "Its classing of a given order agreed with a second analysis for all 137 antiferromagnets in our tests, so it is as sure as the calculated order and structure."}, "notes": ["The values leave out spin–orbit coupling.", "The remaining notes are on the crystal's structure and ground state.", "r²SCAN puts the magnetic metals Cr, Fe and Co too low in energy beside many of their compounds, so one that has been made can seem unstable, most of all where that element is among its competing phases.", "r²SCAN can give a metal moments that are too large, or that the real one lacks, and can choose the wrong order."], "structure": {"cell": {"a": 3.594, "c": 7.171}, "sites": [["W", "2a", 0, 0, 0], ["Co", "2c", 0, 0.5, 0.25], ["Ni", "2b", 0, 0, 0.5], ["Ni", "2d", 0, 0.5, 0.75]], "relaxed_in": "r²SCAN", "starting_structure": "a calculated one from the Alexandria database"}, "values": {"is_altermagnet": false, "largest_spin_moment_within_a_sphere_μB": 1.04}, "ground_state": {"method": "r²SCAN", "program": "dft", "energy_above_hull_meV_per_atom": 61, "magnetic_order": "antiferromagnetic"}, "notes_on_the_results": {"notes": ["In the calculated order, spins are parallel out to 3.59 Å, and opposed in all of the Co–Co pairs at 4.39 Å and in none at 5.08 Å. The real crystal's pattern can be another.", "It isn't an altermagnet, since a translation takes one spin's atoms to the other's, which makes the two spins' bands the same at every k-point. None of the orders that were searched is one."]}}